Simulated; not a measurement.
{"formula": "YInTeO6", "space_group": "P312", "property": "refractive index and optical absorption", "method": {"name": "r²SCAN by independent particles, moved to HSE06's gap, without excitons, local fields, phonons or spin–orbit coupling", "program": "dft", "known_error": "In our tests on 54 crystals with direct gaps over 1.2 eV, it missed the refractive index measured below the gap by 3% on average, while Abbe numbers were about a quarter too high, and absorption near the edge was often only half the measured."}, "notes": ["If p, d or f levels of Te form a band edge, spin–orbit coupling mixes them, which can brighten a weak or forbidden transition, though not one that parity forbids, and can shrink the spread between polarisations.", "The remaining notes are on the crystal's structure and ground state.", "The gap in r²SCAN is typically 20 to 30% too narrow, by our tests."], "values": {"refractive_index_at_long_wavelengths": 1.87, "electronic_permittivity": 3.51, "refractive_index_at_589_nm": 1.9, "refractive_index_at_589_nm_by_polarisation": {"across c": 1.92, "along c": 1.87}, "birefringence_at_long_wavelengths": 0.048, "birefringence_at_589_nm": 0.049, "abbe_number": 44, "onset_of_direct_absorption_at_1_per_μm_eV": 4.91, "onset_above_band_gap_eV": 0.28, "onset_of_direct_absorption_at_10_per_μm_eV": 5.71, "direct_absorption_at_589_nm_per_μm": 0, "efficiency_of_an_ideal_solar_cell_0.5_μm_thick_by_direct_absorption_percent": 0.0}, "structure": {"cell": {"a": 5.337, "c": 4.815}, "sites": [["Y", "1a", 0, 0, 0], ["In", "1d", "1/3", "2/3", 0.5], ["Te", "1f", "2/3", "1/3", 0.5], ["O", "6l", 0.3691, 0.0316, 0.7257]], "relaxed_in": "r²SCAN", "starting_structure": "a calculated one from the Alexandria database"}, "ground_state": {"method": "r²SCAN", "program": "dft", "energy_above_hull_meV_per_atom": 41, "magnetic_order": "none"}, "notes_on_the_results": {"notes": ["Every transition is moved up by 1.11 eV, which makes the least direct gap 4.83 eV, as in HSE06. The band gap in HSE06 is 4.63 eV, and without phonons nothing is absorbed between the two.", "The transition across r²SCAN's least direct gap, at Γ, is weak: its Kane energy 2|p|²/m is 0.39 eV, as a mean over polarisations (0.59 across c and 0.00 along c). That is summed over the 2 transitions within about 0.03 eV of the lowest. The first transition at that point whose mean Kane energy is 1 eV or more lies 0.06 eV higher.", "Some polarisation reaches 1 per μm at 4.88 eV, and at 5.02 eV all of them do, a spread of 0.14 eV. By axis, it is first reached at 5.02 eV across c and 4.88 eV along c.", "Up to 12 eV, the mean ε₂, smoothed by 0.1 eV, has peaks of 1.5 at 6.5 eV, 4.5 at 9.3 eV and 6.0 at 10.6 eV.", "The onsets share the error of HSE06's gap. In our tests on crystals other than halides to which it gave 4 to 6 eV, HSE06 missed 14 measured band gaps by 0.4 eV on average, nearly always too narrow, and 28 edges of absorption by as much, either way."]}, "run_times": {"this_property": ["HSE06 single point with band energies (9 atoms, 4×4×4 k-mesh, bands at 3 k-points): 13 s on 16 vCPUs (AMD EPYC).", "r²SCAN single point with independent-particle optics (9 atoms, 150 k-points, 70 bands, k·p interpolation between the k-points): 26 s on 4 vCPUs (AMD EPYC).", "r²SCAN single point with independent-particle optics (9 atoms, 150 k-points, 1 k-point for the optics, 21 empty bands): 12 s on 4 vCPUs (AMD EPYC).", "Together these used 6.0 vCPU-minutes."]}}